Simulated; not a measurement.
{"material": "amorphous Ga₀.₈Zr₀.₂O₁.₆ on SiGe₃", "family": "amorphous insulators on silicon, germanium and other cubic channels", "design": {"channel": "SiGe3", "host": "Ga", "guest": "Zr", "share": 0.2, "nitrogen": 0}, "what": "one periodic stack of amorphous Ga₀.₈Zr₀.₂O₁.₆ and SiGe₃(001), with two interfaces", "formula": "Ga44Zr11Ge64O104Si24", "method": "A stack is periodic, with two abrupt interfaces on SiGe₃(001), and has no native oxide, interlayer, hydrogen or fixed charge. The insulator has just enough extra anions to take the electrons of the faces' cut bonds. The channel is an unstrained, ordered cell of eight atoms, and not a random alloy. The insulator was melted and quenched between the faces by the learned potential PET-MAD, with every mass set to 25 u, under restraints that keep the channel whole, its back bonds free of anions, the anions apart and the film unpolarised. Then r²SCAN relaxed it for up to about eight steps at one k-point, with the channel's inner planes held, and lined up the two sides by the potentials at their atoms. The insulator's edges are medians over 6 cells of the glass alone, which PET-MAD quenched and r²SCAN relaxed. They are from PBE0 with 1/ε∞ of exact exchange, in one snapshot of PET-MAD's zero-point and 300 K vibrations. The channel's edges are HSE06's at r²SCAN's lattice, with the valence edge raised as spin–orbit coupling raises r²SCAN's. The code is our DFT code, but for the channel's lattice and spin–orbit shift and the glass's ε∞, which are VASP's.", "check_against_measurements": {"summary": "This method failed its check, against internal photoemission from one group on 12 channels and photoemission from seven groups on silicon. Between channels, a change in the insulator's conduction edge over the channel's valence edge was 0.68 eV off (root mean square), where 0.5 was allowed and predicting no change gives 0.70. A change of insulator was 0.69 eV off for electrons, against 0.64, and 0.87 for holes, against 0.92. Without silica, both were about twice as far off as predicting no change. Against internal photoemission, the conduction edges of insulators other than silica lay 0.5 eV too low on silicon, on average, and 0.5 eV too high on germanium. Barriers for holes were 0.7 eV too high on average, and Al₂O₃'s and HfO₂'s on silicon 0.9 to 2.3 eV too high. Nine of the alloy channels weren't compared, SiGe among them. The channel's gap, which the barrier for electrons subtracts, is unchecked, as are the density, the permittivity and the bonds.", "properties": {}}, "caveats": ["The potential feels no long-range field, and it sets where the ions near the interface end up, and so the interface's dipole. Melting eight pairs again in r²SCAN moved their mean barriers by up to 0.7 eV, and the standard errors leave that out.", "A stack has a gap if r²SCAN gives it over 0.3 eV at its one k-point. The others are averaged in, and the mean is unsound if they are the majority.", "By our own rule, a cell is partly crystallised if its cations' strongest Bragg peak is over half a perfect crystal's. Glassy ones have 0.15 to 0.4 of it, and some lie between.", "The hybrid's gaps of these glasses can miss those of real films by about 2 eV either way. Silica's is 9.9 eV against a measured 8.9 (Afanas'ev and Stesmans, 2000)."], "this_stack": {"electron_barrier_ev": 0.65, "hole_barrier_ev": 3.659, "r2scan_gap_at_one_k_point_ev": 0.834}, "mean_of_all_stacks": {"electron_barrier_ev": 0.645, "hole_barrier_ev": 3.663, "percent_with_a_gap": 90.0}, "partly_crystallised": false, "strongest_bragg_peak_of_the_cations": 0.215, "mean_atom_of_the_channel_faces": {"bonds_to_insulator_anions": 2.0, "bonds_to_insulator_cations": 0.062, "bonds_along_the_face": 0.0, "share_with_under_four_bonds": 0.0}, "largest_force_left_ev_angstrom": 0.108, "quench_ps": 14.7, "structure_from_learned_potential": {"lattice_angstrom": [[11.229, 0.0, 0.0], [0.0, 11.229, 0.0], [0.0, 0.0, 33.673]], "sites_fractional": [["Ge", 0.0141, 0.0102, 0.4103], ["Ge", 0.2056, 0.2288, 0.423], ["Ge", 0.9788, 0.4886, 0.4201], ["Ge", 0.2594, 0.7761, 0.4214], ["Ge", 0.4849, 0.9847, 0.4114], ["Ge", 0.769, 0.2751, 0.4171], ["Ge", 0.502, 0.5154, 0.413], ["Ge", 0.7045, 0.7288, 0.4196], ["Ge", 0.3624, 0.1317, 0.3777], ["Ge", 0.364, 0.6334, 0.3753], ["Ge", 0.8678, 0.1269, 0.3742], ["Ge", 0.8634, 0.6272, 0.3788], ["Si", 0.1185, 0.3788, 0.3775], ["Si", 0.1343, 0.8797, 0.3724], ["Si", 0.6267, 0.3813, 0.375], ["Si", 0.6195, 0.8683, 0.3719], ["Si", 0.2527, 0.0031, 0.3329], ["Si", 0.2458, 0.498, 0.3358], ["Si", 0.7464, 0.9971, 0.3343], ["Si", 0.7497, 0.5012, 0.3342], ["Ge", 0.9999, 0.2518, 0.3342], ["Ge", 0.9993, 0.7496, 0.3362], ["Ge", 0.4999, 0.252, 0.336], ["Ge", 0.4948, 0.7478, 0.3321], ["Ge", 0.1264, 0.1236, 0.2918], ["Ge", 0.3736, 0.3764, 0.2918], ["Ge", 0.1264, 0.6236, 0.2918], ["Ge", 0.3736, 0.8764, 0.2918], ["Ge", 0.6264, 0.1236, 0.2918], ["Ge", 0.8736, 0.3764, 0.2918], ["Ge", 0.6264, 0.6236, 0.2918], ["Ge", 0.8736, 0.8764, 0.2918], ["Ge", 0.0014, 0.9986, 0.2492], ["Ge", 0.2486, 0.2514, 0.2492], ["Ge", 0.0014, 0.4986, 0.2492], ["Ge", 0.2486, 0.7514, 0.2492], ["Ge", 0.5014, 0.9986, 0.2492], ["Ge", 0.7486, 0.2514, 0.2492], ["Ge", 0.5014, 0.4986, 0.2492], ["Ge", 0.7486, 0.7514, 0.2492], ["Ge", 0.3736, 0.1236, 0.2075], ["Ge", 0.3736, 0.6236, 0.2075], ["Ge", 0.8736, 0.1236, 0.2075], ["Ge", 0.8736, 0.6236, 0.2075], ["Si", 0.1264, 0.3764, 0.2075], ["Si", 0.1264, 0.8764, 0.2075], ["Si", 0.6264, 0.3764, 0.2075], ["Si", 0.6264, 0.8764, 0.2075], ["Si", 0.2486, 0.9986, 0.1667], ["Si", 0.2486, 0.4986, 0.1667], ["Si", 0.7486, 0.9986, 0.1667], ["Si", 0.7486, 0.4986, 0.1667], ["Ge", 0.0014, 0.2514, 0.1667], ["Ge", 0.0014, 0.7514, 0.1667], ["Ge", 0.5014, 0.2514, 0.1667], ["Ge", 0.5014, 0.7514, 0.1667], ["Ge", 0.1264, 0.1236, 0.1251], ["Ge", 0.3736, 0.3764, 0.1251], ["Ge", 0.1264, 0.6236, 0.1251], ["Ge", 0.3736, 0.8764, 0.1251], ["Ge", 0.6264, 0.1236, 0.1251], ["Ge", 0.8736, 0.3764, 0.1251], ["Ge", 0.6264, 0.6236, 0.1251], ["Ge", 0.8736, 0.8764, 0.1251], ["Ge", 0.0059, 0.9958, 0.0818], ["Ge", 0.2599, 0.2413, 0.0839], ["Ge", 0.005, 0.4964, 0.0825], ["Ge", 0.2509, 0.7515, 0.0789], ["Ge", 0.505, 0.9962, 0.0805], ["Ge", 0.7527, 0.2504, 0.0806], ["Ge", 0.5012, 0.5021, 0.0811], ["Ge", 0.7497, 0.7511, 0.0843], ["Ge", 0.3773, 0.1165, 0.0373], ["Ge", 0.3762, 0.6244, 0.0356], ["Ge", 0.8799, 0.1184, 0.0398], ["Ge", 0.8748, 0.6265, 0.0444], ["Si", 0.143, 0.3725, 0.046], ["Si", 0.1296, 0.88, 0.0364], ["Si", 0.6388, 0.3877, 0.0404], ["Si", 0.6385, 0.8763, 0.0408], ["Si", 0.238, 0.0129, 0.993], ["Si", 0.2639, 0.4741, 0.9994], ["Si", 0.7768, 0.9776, 0.9989], ["Si", 0.7501, 0.5254, 0.9991], ["Ge", 0.0388, 0.2303, 0.0052], ["Ge", 0.9769, 0.7644, 0.9997], ["Ge", 0.4918, 0.278, 0.0031], ["Ge", 0.5387, 0.7317, 0.9983], ["O", 0.5495, 0.2181, 0.7386], ["O", 0.847, 0.3956, 0.6157], ["O", 0.5285, 0.7199, 0.6029], ["Ga", 0.93, 0.0541, 0.5577], ["O", 0.0477, 0.0573, 0.6224], ["O", 0.9748, 0.678, 0.7378], ["O", 0.6041, 0.3486, 0.6299], ["Ga", 0.0641, 0.8422, 0.7253], ["O", 0.9557, 0.838, 0.6837], ["Zr", 0.001, 0.5084, 0.9378], ["O", 0.1025, 0.9978, 0.7043], ["O", 0.0298, 0.5491, 0.4635], ["O", 0.6997, 0.7647, 0.7042], ["Zr", 0.2441, 0.4266, 0.6603], ["Ga", 0.815, 0.6431, 0.8603], ["Ga", 0.1008, 0.4936, 0.851], ["O", 0.7088, 0.1878, 0.8851], ["O", 0.4577, 0.2974, 0.8708], ["Ga", 0.1646, 0.0196, 0.8626], ["O", 0.1484, 0.4607, 0.6086], ["O", 0.9251, 0.7487, 0.827], ["Ga", 0.1159, 0.584, 0.7242], ["O", 0.0929, 0.3916, 0.8938], ["Ga", 0.7147, 0.4626, 0.7785], ["Zr", 0.9947, 0.5661, 0.6142], ["Zr", 0.5301, 0.3412, 0.5673], ["O", 0.1753, 0.5012, 0.9635], ["Zr", 0.4183, 0.0928, 0.7327], ["Ga", 0.3927, 0.1509, 0.89], ["O", 0.9315, 0.7642, 0.5115], ["O", 0.2067, 0.7223, 0.465], ["O", 0.6506, 0.6218, 0.9852], ["O", 0.6945, 0.6826, 0.8908], ["O", 0.694, 0.7843, 0.5478], ["Ga", 0.3203, 0.8085, 0.7671], ["O", 0.6813, 0.2637, 0.5466], ["O", 0.501, 0.9796, 0.609], ["Zr", 0.705, 0.1323, 0.7187], ["Zr", 0.7346, 0.4359, 0.6625], ["Ga", 0.8628, 0.7729, 0.5609], ["O", 0.3755, 0.3842, 0.9867], ["O", 0.6341, 0.467, 0.7308], ["Ga", 0.1845, 0.157, 0.5183], ["Ga", 0.8144, 0.2715, 0.5829], ["O", 0.3104, 0.2542, 0.9249], ["O", 0.876, 0.4515, 0.7614], ["O", 0.3337, 0.0837, 0.5164], ["O", 0.8208, 0.0176, 0.5142], ["Ga", 0.7769, 0.1796, 0.5074], ["Ga", 0.2439, 0.4148, 0.567], ["O", 0.2703, 0.0275, 0.5992], ["O", 0.7111, 0.056, 0.9664], ["O", 0.3209, 0.0137, 0.873], ["Ga", 0.1469, 0.2633, 0.9258], ["O", 0.039, 0.9183, 0.7736], ["Ga", 0.3191, 0.4088, 0.4873], ["O", 0.2571, 0.8462, 0.6437], ["O", 0.5373, 0.0359, 0.4571], ["O", 0.0371, 0.2268, 0.7442], ["Ga", 0.4373, 0.3751, 0.9233], ["O", 0.8828, 0.3701, 0.4355], ["O", 0.7693, 0.5955, 0.8075], ["Ga", 0.8534, 0.8829, 0.4826], ["Ga", 0.1723, 0.1624, 0.6108], ["O", 0.2842, 0.2014, 0.7551], ["O", 0.4066, 0.3456, 0.5275], ["O", 0.6192, 0.1316, 0.6641], ["Ga", 0.8555, 0.7132, 0.6942], ["O", 0.4163, 0.3957, 0.78], ["Ga", 0.9458, 0.9157, 0.8203], ["Ga", 0.0721, 0.2449, 0.843], ["Ga", 0.9207, 0.6046, 0.7852], ["O", 0.2299, 0.5042, 0.5206], ["O", 0.4178, 0.3441, 0.6851], ["O", 0.9378, 0.9017, 0.5819], ["O", 0.0994, 0.1511, 0.8891], ["O", 0.1739, 0.3619, 0.8211], ["O", 0.0566, 0.7281, 0.6177], ["O", 0.2106, 0.7402, 0.7239], ["O", 0.4491, 0.1997, 0.5956], ["O", 0.0037, 0.6773, 0.9574], ["O", 0.6516, 0.3595, 0.8157], ["Ga", 0.499, 0.3771, 0.7317], ["O", 0.3877, 0.0891, 0.676], ["Ga", 0.3193, 0.7351, 0.6764], ["O", 0.3034, 0.9678, 0.7555], ["O", 0.2154, 0.4568, 0.732], ["O", 0.7126, 0.2165, 0.4609], ["O", 0.5728, 0.5167, 0.5696], ["O", 0.0986, 0.5399, 0.6732], ["O", 0.9215, 0.2914, 0.8356], ["Ga", 0.7208, 0.0306, 0.6359], ["O", 0.0882, 0.0427, 0.5404], ["O", 0.1469, 0.1242, 0.9809], ["O", 0.9085, 0.2215, 0.5402], ["Ga", 0.5791, 0.8659, 0.5776], ["O", 0.8419, 0.0301, 0.8296], ["O", 0.2189, 0.2736, 0.475], ["O", 0.1226, 0.1054, 0.8164], ["O", 0.5454, 0.2662, 0.9519], ["O", 0.9467, 0.5596, 0.8801], ["O", 0.2573, 0.7585, 0.8134], ["O", 0.7215, 0.8146, 0.4616], ["O", 0.1917, 0.2544, 0.5639], ["Zr", 0.1343, 0.0885, 0.7564], ["O", 0.4061, 0.4326, 0.4437], ["Ga", 0.4059, 0.0595, 0.5675], ["O", 0.1901, 0.625, 0.8704], ["O", 0.8561, 0.5728, 0.6688], ["Zr", 0.1247, 0.8725, 0.5903], ["Ga", 0.2548, 0.3586, 0.773], ["Ga", 0.6689, 0.6404, 0.5742], ["Ga", 0.4166, 0.9003, 0.9195], ["Ga", 0.8965, 0.3006, 0.7425], ["O", 0.0732, 0.584, 0.804], ["O", 0.4251, 0.7697, 0.8836], ["Ga", 0.3724, 0.9615, 0.6418], ["O", 0.0734, 0.8877, 0.8577], ["O", 0.9571, 0.9071, 0.4427], ["O", 0.601, 0.6175, 0.4374], ["O", 0.3729, 0.8886, 0.4402], ["O", 0.4733, 0.5281, 0.9277], ["Ga", 0.496, 0.4048, 0.8296], ["O", 0.0232, 0.3091, 0.9593], ["Ga", 0.4757, 0.5569, 0.6207], ["O", 0.4612, 0.5564, 0.8454], ["O", 0.5812, 0.992, 0.7372], ["O", 0.6954, 0.8716, 0.6257], ["O", 0.7901, 0.1919, 0.768], ["Ga", 0.6345, 0.1372, 0.9283], ["O", 0.4694, 0.7534, 0.7633], ["O", 0.8409, 0.4779, 0.9655], ["O", 0.502, 0.0469, 0.9142], ["O", 0.1089, 0.1102, 0.4379], ["O", 0.6138, 0.5802, 0.6523], ["Ga", 0.566, 0.8294, 0.7298], ["O", 0.1717, 0.7817, 0.5458], ["O", 0.8209, 0.6456, 0.593], ["Ga", 0.4909, 0.231, 0.6492], ["O", 0.4714, 0.818, 0.6809], ["Ga", 0.9781, 0.0018, 0.6672], ["O", 0.0156, 0.5711, 0.5556], ["Ga", 0.1031, 0.7322, 0.8372], ["Ga", 0.6122, 0.7503, 0.6538], ["Zr", 0.0928, 0.6503, 0.5099], ["O", 0.8253, 0.0413, 0.6822], ["Ga", 0.3437, 0.6654, 0.8508], ["O", 0.299, 0.9436, 0.9566], ["Ga", 0.5423, 0.6596, 0.9057], ["O", 0.4804, 0.9293, 0.5381], ["O", 0.8725, 0.8793, 0.9835], ["Zr", 0.7789, 0.1963, 0.8323], ["O", 0.3756, 0.4321, 0.6046], ["O", 0.8071, 0.1108, 0.5987], ["Ga", 0.4248, 0.9703, 0.4893], ["O", 0.5156, 0.7861, 0.9493], ["O", 0.7927, 0.2951, 0.6984], ["O", 0.3576, 0.5881, 0.6612], ["O", 0.2062, 0.2588, 0.6518]]}, "structure_after_r2scan": {"lattice_angstrom": [[11.229, 0.0, 0.0], [0.0, 11.229, 0.0], [0.0, 0.0, 33.673]], "sites_fractional": [["Ge", 0.0117, 0.0078, 0.4098], ["Ge", 0.2036, 0.2246, 0.4215], ["Ge", 0.9792, 0.4852, 0.4186], ["Ge", 0.2602, 0.7761, 0.4212], ["Ge", 0.4821, 0.9842, 0.4093], ["Ge", 0.7681, 0.2747, 0.4165], ["Ge", 0.5007, 0.5142, 0.4118], ["Ge", 0.7016, 0.7274, 0.4177], ["Ge", 0.3596, 0.1294, 0.3764], ["Ge", 0.3637, 0.6333, 0.375], ["Ge", 0.8654, 0.1251, 0.3746], ["Ge", 0.8634, 0.626, 0.3792], ["Si", 0.1194, 0.3779, 0.3774], ["Si", 0.1332, 0.8792, 0.3727], ["Si", 0.6258, 0.38, 0.3752], ["Si", 0.6186, 0.8682, 0.3713], ["Si", 0.2503, 0.0007, 0.332], ["Si", 0.2462, 0.4975, 0.3351], ["Si", 0.746, 0.9965, 0.3335], ["Si", 0.7492, 0.5007, 0.334], ["Ge", 0.9995, 0.2505, 0.3342], ["Ge", 0.9988, 0.7488, 0.3359], ["Ge", 0.4995, 0.2514, 0.3353], ["Ge", 0.494, 0.7479, 0.3314], ["Ge", 0.1264, 0.1236, 0.2918], ["Ge", 0.3736, 0.3764, 0.2918], ["Ge", 0.1264, 0.6236, 0.2918], ["Ge", 0.3736, 0.8764, 0.2918], ["Ge", 0.6264, 0.1236, 0.2918], ["Ge", 0.8736, 0.3764, 0.2918], ["Ge", 0.6264, 0.6236, 0.2918], ["Ge", 0.8736, 0.8764, 0.2918], ["Ge", 0.0014, 0.9986, 0.2492], ["Ge", 0.2486, 0.2514, 0.2492], ["Ge", 0.0014, 0.4986, 0.2492], ["Ge", 0.2486, 0.7514, 0.2492], ["Ge", 0.5014, 0.9986, 0.2492], ["Ge", 0.7486, 0.2514, 0.2492], ["Ge", 0.5014, 0.4986, 0.2492], ["Ge", 0.7486, 0.7514, 0.2492], ["Ge", 0.3736, 0.1236, 0.2075], ["Ge", 0.3736, 0.6236, 0.2075], ["Ge", 0.8736, 0.1236, 0.2075], ["Ge", 0.8736, 0.6236, 0.2075], ["Si", 0.1264, 0.3764, 0.2075], ["Si", 0.1264, 0.8764, 0.2075], ["Si", 0.6264, 0.3764, 0.2075], ["Si", 0.6264, 0.8764, 0.2075], ["Si", 0.2486, 0.9986, 0.1667], ["Si", 0.2486, 0.4986, 0.1667], ["Si", 0.7486, 0.9986, 0.1667], ["Si", 0.7486, 0.4986, 0.1667], ["Ge", 0.0014, 0.2514, 0.1667], ["Ge", 0.0014, 0.7514, 0.1667], ["Ge", 0.5014, 0.2514, 0.1667], ["Ge", 0.5014, 0.7514, 0.1667], ["Ge", 0.1264, 0.1236, 0.1251], ["Ge", 0.3736, 0.3764, 0.1251], ["Ge", 0.1264, 0.6236, 0.1251], ["Ge", 0.3736, 0.8764, 0.1251], ["Ge", 0.6264, 0.1236, 0.1251], ["Ge", 0.8736, 0.3764, 0.1251], ["Ge", 0.6264, 0.6236, 0.1251], ["Ge", 0.8736, 0.8764, 0.1251], ["Ge", 0.0046, 0.9957, 0.0818], ["Ge", 0.2589, 0.2415, 0.0839], ["Ge", 0.0039, 0.4968, 0.0829], ["Ge", 0.25, 0.7513, 0.0792], ["Ge", 0.5038, 0.9963, 0.0808], ["Ge", 0.7514, 0.2501, 0.081], ["Ge", 0.4998, 0.5015, 0.0809], ["Ge", 0.75, 0.7503, 0.0846], ["Ge", 0.3746, 0.1148, 0.0365], ["Ge", 0.3712, 0.6215, 0.0349], ["Ge", 0.8746, 0.1158, 0.0395], ["Ge", 0.8726, 0.6245, 0.0439], ["Si", 0.1396, 0.3717, 0.0458], ["Si", 0.1259, 0.8776, 0.0362], ["Si", 0.6363, 0.3858, 0.0399], ["Si", 0.6367, 0.8746, 0.0412], ["Si", 0.2319, 0.0131, 0.9934], ["Si", 0.2598, 0.4695, 0.9985], ["Si", 0.7741, 0.9725, 0.9987], ["Si", 0.7443, 0.525, 0.9991], ["Ge", 0.0321, 0.2303, 0.0066], ["Ge", 0.9743, 0.7614, 0.9993], ["Ge", 0.4886, 0.276, 0.0036], ["Ge", 0.5354, 0.7296, 0.0003], ["O", 0.5368, 0.2053, 0.7375], ["O", 0.8385, 0.3854, 0.6164], ["O", 0.5219, 0.7094, 0.6006], ["Ga", 0.9223, 0.0441, 0.5568], ["O", 0.0378, 0.0456, 0.6231], ["O", 0.9636, 0.6659, 0.7379], ["O", 0.5948, 0.3382, 0.6307], ["Ga", 0.0542, 0.8308, 0.7265], ["O", 0.9455, 0.829, 0.6849], ["Zr", 0.9943, 0.5013, 0.938], ["O", 0.0929, 0.9868, 0.706], ["O", 0.0324, 0.5424, 0.4627], ["O", 0.6886, 0.7557, 0.7029], ["Zr", 0.2327, 0.4137, 0.6605], ["Ga", 0.8072, 0.634, 0.8609], ["Ga", 0.0964, 0.4828, 0.851], ["O", 0.6973, 0.1784, 0.8848], ["O", 0.4474, 0.2892, 0.871], ["Ga", 0.1539, 0.0113, 0.8637], ["O", 0.1357, 0.449, 0.609], ["O", 0.9143, 0.7381, 0.828], ["Ga", 0.105, 0.5726, 0.7238], ["O", 0.0828, 0.3734, 0.892], ["Ga", 0.7033, 0.4517, 0.779], ["Zr", 0.9848, 0.5573, 0.6137], ["Zr", 0.5231, 0.3284, 0.5661], ["O", 0.173, 0.4914, 0.9614], ["Zr", 0.4053, 0.0799, 0.7329], ["Ga", 0.3826, 0.1437, 0.8905], ["O", 0.9289, 0.7544, 0.5093], ["O", 0.2057, 0.7232, 0.4651], ["O", 0.6436, 0.6196, 0.9835], ["O", 0.6848, 0.6745, 0.8904], ["O", 0.6884, 0.7728, 0.5465], ["Ga", 0.3107, 0.7965, 0.7681], ["O", 0.6783, 0.2551, 0.5473], ["O", 0.4783, 0.956, 0.6081], ["Zr", 0.6925, 0.1201, 0.7187], ["Zr", 0.7234, 0.4265, 0.6622], ["Ga", 0.8573, 0.7588, 0.5582], ["O", 0.3731, 0.3815, 0.9852], ["O", 0.6225, 0.4557, 0.7311], ["Ga", 0.1787, 0.1474, 0.5162], ["Ga", 0.8085, 0.2615, 0.5835], ["O", 0.3006, 0.2471, 0.9248], ["O", 0.8644, 0.4402, 0.7613], ["O", 0.3231, 0.0654, 0.5165], ["O", 0.8176, 0.0125, 0.5125], ["Ga", 0.774, 0.1756, 0.507], ["Ga", 0.2265, 0.4095, 0.5668], ["O", 0.2584, 0.0186, 0.5984], ["O", 0.7062, 0.0458, 0.9651], ["O", 0.3115, 0.0074, 0.8722], ["Ga", 0.1373, 0.2488, 0.9286], ["O", 0.0282, 0.906, 0.7748], ["Ga", 0.3234, 0.3971, 0.4867], ["O", 0.2416, 0.8365, 0.6446], ["O", 0.5325, 0.0464, 0.4539], ["O", 0.0241, 0.2143, 0.7437], ["Ga", 0.4276, 0.3679, 0.924], ["O", 0.8854, 0.3657, 0.4342], ["O", 0.761, 0.5824, 0.8084], ["Ga", 0.8523, 0.8773, 0.481], ["Ga", 0.1592, 0.1522, 0.6082], ["O", 0.271, 0.1886, 0.7548], ["O", 0.4231, 0.3241, 0.521], ["O", 0.6093, 0.1179, 0.6634], ["Ga", 0.8449, 0.7041, 0.6938], ["O", 0.4046, 0.3793, 0.7793], ["Ga", 0.9356, 0.9049, 0.8219], ["Ga", 0.0605, 0.2399, 0.8472], ["Ga", 0.9113, 0.5911, 0.7856], ["O", 0.2329, 0.4925, 0.52], ["O", 0.4056, 0.3327, 0.6845], ["O", 0.9301, 0.8895, 0.5793], ["O", 0.0873, 0.1379, 0.8917], ["O", 0.1621, 0.3518, 0.8202], ["O", 0.0444, 0.7192, 0.6181], ["O", 0.1999, 0.7271, 0.7242], ["O", 0.4438, 0.1865, 0.5953], ["O", 0.0006, 0.6697, 0.9575], ["O", 0.6388, 0.3472, 0.8151], ["Ga", 0.4878, 0.3649, 0.7313], ["O", 0.3769, 0.0788, 0.676], ["Ga", 0.307, 0.7231, 0.6757], ["O", 0.2918, 0.9551, 0.7562], ["O", 0.2039, 0.4441, 0.7313], ["O", 0.7121, 0.2196, 0.4611], ["O", 0.5647, 0.5045, 0.5696], ["O", 0.0861, 0.5271, 0.6731], ["O", 0.9096, 0.2789, 0.835], ["Ga", 0.7166, 0.0211, 0.6361], ["O", 0.0819, 0.0376, 0.5412], ["O", 0.1404, 0.1251, 0.9804], ["O", 0.9044, 0.2136, 0.541], ["Ga", 0.5752, 0.8586, 0.5763], ["O", 0.8295, 0.0182, 0.8291], ["O", 0.2221, 0.2638, 0.474], ["O", 0.1092, 0.0989, 0.8182], ["O", 0.5386, 0.2593, 0.9519], ["O", 0.9385, 0.5492, 0.8806], ["O", 0.2484, 0.7475, 0.8144], ["O", 0.7192, 0.8148, 0.4596], ["O", 0.1876, 0.2463, 0.5619], ["Zr", 0.121, 0.0784, 0.7585], ["O", 0.3971, 0.437, 0.4417], ["Ga", 0.3992, 0.0483, 0.5671], ["O", 0.1809, 0.6145, 0.8713], ["O", 0.8438, 0.5656, 0.6678], ["Zr", 0.1148, 0.8629, 0.5904], ["Ga", 0.2432, 0.3457, 0.7726], ["Ga", 0.6601, 0.6296, 0.5726], ["Ga", 0.4063, 0.8947, 0.9197], ["Ga", 0.884, 0.2891, 0.7421], ["O", 0.0639, 0.5749, 0.8045], ["O", 0.4164, 0.7623, 0.8846], ["Ga", 0.3532, 0.9541, 0.6416], ["O", 0.0653, 0.8774, 0.858], ["O", 0.9628, 0.9035, 0.4436], ["O", 0.5997, 0.6163, 0.4361], ["O", 0.3763, 0.8862, 0.4394], ["O", 0.4605, 0.5227, 0.9243], ["Ga", 0.4835, 0.3937, 0.8293], ["O", 0.0125, 0.3062, 0.9599], ["Ga", 0.4649, 0.5459, 0.6184], ["O", 0.4453, 0.5457, 0.8406], ["O", 0.569, 0.9797, 0.7369], ["O", 0.6833, 0.8644, 0.6249], ["O", 0.7775, 0.1814, 0.7674], ["Ga", 0.6254, 0.1286, 0.9287], ["O", 0.459, 0.7419, 0.7629], ["O", 0.8324, 0.4768, 0.9645], ["O", 0.4923, 0.0397, 0.9144], ["O", 0.1047, 0.1097, 0.4376], ["O", 0.5999, 0.57, 0.6519], ["Ga", 0.5544, 0.8171, 0.7289], ["O", 0.1689, 0.7713, 0.5473], ["O", 0.814, 0.6311, 0.59], ["Ga", 0.4824, 0.2199, 0.6489], ["O", 0.4594, 0.8025, 0.6807], ["Ga", 0.971, 0.9928, 0.6686], ["O", 0.0158, 0.5646, 0.555], ["Ga", 0.0946, 0.722, 0.8379], ["Ga", 0.5986, 0.7401, 0.6524], ["Zr", 0.0925, 0.6436, 0.5084], ["O", 0.8168, 0.0316, 0.6828], ["Ga", 0.336, 0.6551, 0.8527], ["O", 0.288, 0.9446, 0.9556], ["Ga", 0.5366, 0.6585, 0.9098], ["O", 0.5023, 0.9451, 0.5355], ["O", 0.8693, 0.8745, 0.9825], ["Zr", 0.7673, 0.1851, 0.8322], ["O", 0.3653, 0.4201, 0.6015], ["O", 0.8006, 0.0997, 0.5984], ["Ga", 0.4305, 0.9743, 0.4877], ["O", 0.506, 0.7822, 0.9507], ["O", 0.7799, 0.2846, 0.698], ["O", 0.3422, 0.5777, 0.6577], ["O", 0.1934, 0.2484, 0.6495]]}, "definitions": "The barrier for holes is the channel's valence edge less the insulator's, and that for electrons is the insulator's conduction edge less the channel's. By our own rule, the glass's valence edge passes over one filled level for every 20 anions, which in oxides usually puts it 0.2 to 0.7 eV under the highest, and with nitrogen can put it further. Its conduction edge passes over up to as many empty levels that are spread over fewer than ten atoms.", "run_times": ["r²SCAN and HSE06 on the channel's crystal in our DFT code (8 atoms): 227 s on 16 vCPUs (AMD EPYC).", "melt, quench and vibrations of the glass with PET-MAD, 6 runs (117 atoms): 2,547 to 2,969 s each on 4 vCPUs (AMD EPYC).", "r²SCAN relaxation of the glass in our DFT code, 6 runs (117 atoms): 190 to 483 s each on 16 vCPUs (AMD EPYC, Intel Xeon).", "levels of the glass in our DFT code, once with HSE06 and twice with dielectric-dependent PBE0, 6 runs (117 atoms): 322 to 690 s each on 16 vCPUs (AMD EPYC, Intel Xeon).", "melt and quench of the insulator on the channel with PET-MAD, 10 runs (247 atoms): 619 to 1,587 s each on 16 vCPUs (AMD EPYC, Intel Xeon).", "r²SCAN relaxation of the stack in our DFT code, 10 runs (247 atoms): 268 to 1,060 s each on 16 vCPUs (Intel Xeon)."]}